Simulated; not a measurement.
{"formula": "Ag3MoBr2Cl6", "space_group": "C2/m", "property": "Bader charges", "method": {"name": "r²SCAN+U+rVV10 (U = 2.7 eV on Mo), with Bader's analysis of the density", "program": "our DFT code", "known_error": "In our tests on over 100 crystals, our DFT code's and VASP's mean charges of an element differed by 0.01 e in the median, and by about 0.3 e at most, in perchlorates, where our DFT code's match a calculation with all the electrons."}, "notes": ["A Bader charge is not an oxidation state: in a salt it's usually smaller, and in an alloy it also counts how the atoms share the space.", "Our own script averages the atoms' charges, and gives any maximum of the density on a bond between two like atoms of a non-metal or metalloid to those atoms.", "Electrons between the atoms, as in an electride, count as an atom's unless the density has a maximum there.", "The remaining notes are on the crystal's structure and ground state.", "r²SCAN+U+rVV10 can choose the wrong magnetic order, or give one to a crystal that really has none."], "caution": "The crystal's structure or ground state is in some doubt; see the notes after the results.", "structure": {"cell": {"a": 13.609, "b": 7.375, "c": 5.767, "beta": 91.54}, "sites": [["Ag", "2a", 0, 0, 0], ["Ag", "4f", 0.25, 0.25, 0.5], ["Mo", "2d", 0, 0.5, 0.5], ["Br", "4i", 0.179, 0, 0.2265], ["Cl", "4i", 0.3571, 0, 0.7447], ["Cl", "8j", 0.0801, 0.2632, 0.7368]], "relaxed_in": "r²SCAN+U+rVV10 (U = 2.7 eV on Mo)", "starting_structure": "a calculated one from the Alexandria database"}, "values": {"mean_charges_e": {"Ag": 0.71, "Mo": 1.81, "Br": -0.31, "Cl": -0.55}, "mean_basin_volumes_Å3": {"Ag": 18.1, "Mo": 13.6, "Br": 31.2, "Cl": 26.5}}, "ground_state": {"method": "r²SCAN+U+rVV10", "program": "our DFT code", "energy_above_hull_meV_per_atom": 19, "magnetic_order": "ferrimagnetic"}, "notes_on_the_results": {"notes": ["The remaining notes are on the crystal's structure and ground state.", "In its magnetic order, a distortion strains the crystal by up to 1.2% and shifts atoms by up to 0.09 Å, which is averaged out in the structure that is given.", "The crystal comes out as a metal with its U, which suits insulators: a U favours moments, and an order of charges or orbitals that would open a gap can be missed."]}, "run_times": {"this_property": ["Our DFT code, r²SCAN+U+rVV10 single point with Bader charges (12 atoms, 420 k-points, spin-polarised): 3.1 min on 16 vCPUs (Intel Xeon)."]}}